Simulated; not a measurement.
{"formula": "Sr2InSbS5", "space_group": "Cmc2_1", "property": "Bader charges", "method": {"name": "r²SCAN+rVV10, with Bader's analysis of the density", "program": "our DFT code", "known_error": "In our tests on over 100 crystals, our DFT code's and VASP's mean charges of an element differed by 0.01 e in the median, and by about 0.3 e at most, in perchlorates, where our DFT code's match a calculation with all the electrons."}, "notes": ["Sites are numbered by element in the order of the structure's list, and are given only where an element's atoms differ by 0.05 e or more.", "A Bader charge is not an oxidation state: in a salt it's usually smaller, and in an alloy it also counts how the atoms share the space.", "Our own script averages the atoms' charges, and gives any maximum of the density on a bond between two like atoms of a non-metal or metalloid to those atoms.", "The values leave out spin–orbit coupling.", "The remaining notes are on the crystal's structure and ground state.", "The gap in r²SCAN+rVV10 is typically 20 to 30% too narrow, by our tests."], "values": {"mean_charges_e": {"Sr": 1.56, "In": 1.29, "Sb": 1.26, "S": -1.13}, "charges_of_unlike_sites_e": {"S1": -1.0, "S2": -1.12, "S3": -1.1, "S4": -1.21, "S5": -1.22}, "mean_basin_volumes_Å3": {"Sr": 18.9, "In": 17.6, "Sb": 20.2, "S": 29.1}}, "structure": {"cell": {"a": 4.04, "b": 17.689, "c": 12.366}, "sites": [["Sr", "4a", 0, 0.1104, 0], ["Sr", "4a", 0, 0.1297, 0.377], ["In", "4a", 0, 0.4433, 0.2373], ["Sb", "4a", 0, 0.2195, 0.6628], ["S", "4a", 0, 0.0429, 0.624], ["S", "4a", 0, 0.2806, 0.0179], ["S", "4a", 0, 0.3125, 0.323], ["S", "4a", 0, 0.3585, 0.6849], ["S", "4a", 0, 0.4942, 0.9111]], "relaxed_in": "r²SCAN+rVV10", "starting_structure": "a calculated one from the Alexandria database"}, "ground_state": {"method": "r²SCAN+rVV10", "program": "our DFT code", "energy_above_hull_meV_per_atom": 14, "magnetic_order": "none"}, "run_times": {"this_property": ["Our DFT code, r²SCAN+rVV10 single point with Bader charges (18 atoms, 120 k-points): 21 s on 16 vCPUs (AMD EPYC)."]}}